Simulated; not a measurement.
{"material": "amorphous Si₃₅Ti₇Te₅₈ oxide", "nominal_atomic_percent": {"O": 66.67, "Si": 11.67, "Te": 19.33, "Ti": 2.33}, "how_its_cells_were_made": "The learned potential PET-MAD-S 1.6 cooled 6 melts of about 100 atoms (starting temperature 3500 to 3900 K) at 77 to 85 K/ps, with its pressure corrected to DFT's, to 45% of their starting temperature, and then to 300 K in a few ps. VASP, in r²SCAN+rVV10 without spin, then relaxed each glass's atoms and volume at 0 K. Springs kept the hot anions from pairing. So fast a quench leaves more disorder than a real glass has, and the composition may really crystallise or unmix.", "cell": "Number 6 of 6. One cell's values scatter about the glass's.", "atoms_in_the_cell": {"O": 68, "Si": 12, "Te": 20, "Ti": 2}, "structure": {"method": "A learned potential's quench, last relaxed in r²SCAN+rVV10 by our DFT code.", "cubic_cell_side_angstrom": 11.511, "positions_angstrom": {"O": [[0.1, 2.53, 1.62], [9.24, 7.16, 8.1], [3.8, 6.71, 2.73], [9.04, 1.77, 5.7], [10.53, 7.21, 1.22], [9.26, 9.78, 1.21], [2.96, 2.76, 8.08], [0.45, 11.01, 8.94], [6.4, 2.71, 1.54], [5.66, 6.3, 8.51], [8.84, 6.22, 4.81], [6.63, 5.34, 10.84], [1.39, 4.14, 6.53], [10.56, 4.66, 0.56], [5.33, 9.61, 3.16], [7.51, 0.33, 1.51], [8.96, 2.51, 0.78], [1.82, 1.42, 10.22], [3.42, 10.81, 4.83], [2.33, 4.52, 1.7], [1.24, 6.94, 2.76], [9.39, 6.48, 10.54], [3.84, 1.79, 1.5], [1.45, 3.05, 4.04], [4.05, 3.63, 5.84], [6.07, 9.3, 5.6], [6.65, 7.33, 3.92], [0.68, 1.68, 7.46], [0.58, 10.96, 0.07], [8.34, 5.66, 1.43], [7.14, 8.85, 7.94], [6.73, 4.59, 5.08], [9.98, 3.84, 4.3], [9.1, 9.32, 5.39], [3.31, 6.38, 0.13], [9.04, 0.13, 10.84], [6.4, 1.71, 6.61], [3.95, 1.71, 4.17], [9.66, 4.59, 6.78], [11.38, 5.86, 5.22], [1.45, 8.32, 0.2], [4.61, 4.28, 3.26], [4.51, 4.0, 0.29], [11.09, 10.98, 6.43], [10.68, 2.52, 10.54], [0.34, 8.85, 4.79], [2.23, 6.64, 6.15], [4.85, 6.36, 5.75], [2.22, 4.14, 10.56], [5.5, 3.74, 9.0], [10.83, 1.44, 3.8], [0.19, 6.08, 7.84], [7.16, 11.49, 4.5], [8.79, 9.26, 10.06], [6.96, 7.88, 0.47], [6.54, 11.31, 8.95], [5.16, 9.21, 9.84], [7.55, 2.18, 9.4], [5.38, 1.6, 10.88], [8.28, 2.2, 3.25], [3.96, 8.25, 7.6], [3.94, 8.89, 0.56], [7.89, 4.92, 8.6], [2.78, 9.16, 2.87], [0.04, 9.36, 2.19], [2.77, 10.5, 10.06], [1.65, 0.71, 2.82], [9.82, 0.9, 8.27]], "Si": [[9.91, 5.12, 5.27], [9.53, 2.29, 4.25], [3.09, 4.8, 0.25], [0.94, 5.73, 6.45], [9.67, 6.01, 0.55], [6.41, 5.05, 9.24], [5.02, 2.51, 0.67], [11.28, 0.4, 7.75], [10.5, 3.04, 0.57], [7.79, 1.89, 1.75], [0.67, 2.0, 3.07], [1.39, 11.35, 10.23]], "Te": [[3.34, 8.66, 10.32], [7.06, 9.45, 4.01], [7.74, 0.47, 6.23], [5.71, 1.79, 8.98], [7.86, 10.38, 0.15], [6.53, 6.2, 1.04], [7.9, 7.75, 9.45], [11.16, 9.2, 0.3], [5.56, 9.87, 8.07], [5.44, 3.14, 4.57], [2.37, 2.57, 6.08], [2.89, 5.2, 3.39], [9.85, 5.35, 8.53], [3.91, 9.07, 4.44], [6.95, 6.43, 5.56], [11.13, 7.77, 3.2], [3.52, 0.41, 2.88], [1.44, 2.99, 9.2], [10.68, 9.1, 6.28], [3.92, 6.39, 7.39]], "Ti": [[2.73, 7.85, 1.59], [9.19, 1.56, 9.84]]}}, "density": {"method": "The volume that VASP's r²SCAN+rVV10 gave after the learned potential's quench.", "known_error": "It was 4% from the measured density (root mean square) in 45 oxide glasses and dense films.", "g_per_cm3": 4.43}, "thermal_conductivity": {"method": "Calculated by the harmonic theory of Allen and Feldman, in r²SCAN+rVV10 without spin, by our plane-wave PAW DFT code. That relaxed the cell's atoms again at its volume, to 0.003 eV/Å, and found its force constants by perturbation theory, at 500 eV and Γ. They were interpolated to 4×4×4 wavevectors, with the long-ranged forces of the Born charges. A mode's diffusivity sums its couplings to the others by the heat flux, and we gave that sum's delta function a Gaussian's standard deviation of 1.1 meV, which is four spacings of the lower half of the modes. The modes have Bose–Einstein statistics, and the structure is frozen at every temperature. Anharmonicity, the long free paths of sound waves, any electrons' heat and a film's interfaces are left out.", "known_error": "It usually reads low, and it failed its check on films. For about 55 bulk oxide glasses at room temperature, it gave a median 0.8 of the measured value, and 0.65 to 1.1 for eight in ten. About a quarter of those were measured as diffusivities, which we multiplied by our own heat capacities. For 19 oxide and nitride films the median was 0.8 too, but that range was 0.5 to 1.6, and it predicted the changes between one laboratory's films no better than assuming none. In–Zn and In–Ga–Zn oxides read 0.45 to 0.75, and no oxide of Hf or Zr could be checked. Other temperatures are nearly unchecked, and the cold values can be much lower still, as Si₃N₄'s was at 100 K.", "cautions": ["Some of these results are doubtful; see the notes after them."], "at_300_k_w_per_m_k": 0.596, "along_x_y_and_z_at_300_k_w_per_m_k": [0.593, 0.599, 0.597], "by_temperature_w_per_m_k": {"100 K": 0.361, "150 K": 0.455, "200 K": 0.517, "250 K": 0.562, "300 K": 0.596, "400 K": 0.642, "500 K": 0.67, "600 K": 0.688}, "notes_on_the_results": {"cautions": ["In this cell, some interpolated modes away from Γ are imaginary, and are left out."]}}, "dielectric_response": {"method": "Perturbation theory in r²SCAN+rVV10 by our DFT code, on a shifted 2×2×2 mesh, with the ions' part from the harmonic modes at Γ. One soft mode can dominate that part in a cell.", "known_error": "These weren't themselves checked against measurements. In 356 oxide cells both constants were a median 2% above those of a method in VASP, whose static constant erred by about 25% against measured oxides. That one was 1.6 to 1.8 times too high for five of nine films with much La or Zr, and only 0.4 to 0.6 of the four highest measured constants, those of Nb₂O₅, SrTa₂O₆, LaLuO₃ and a bismuth borate.", "electronic_dielectric_constant": 3.67, "static_dielectric_constant": 19.2, "mean_born_charges_e": {"O": -2.04, "Si": 3.73, "Te": 4.24, "Ti": 4.65}}, "run_times": ["r²SCAN+rVV10 relaxation, perturbation theory with a field and Allen–Feldman sums in our DFT code (102 atoms): 621 s on 16 vCPUs (AMD EPYC)."]}